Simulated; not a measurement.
{"formula": "CaIrO4", "space_group": "Pc", "property": "effective masses", "method": {"name": "r²SCAN without spin–orbit coupling or phonons, as the bare bands' conductivity masses, averaged over each edge's carriers at 300 K", "program": "The DFT code and BoltzTraP2 26.3.1"}, "notes": ["A carrier's mass is the harmonic mean over directions.", "The distance to the next band is the least at one k-point, among the states within 0.1 eV of the edge.", "The moments are held in their order, which a real crystal may have lost at 300 K. Another order, even of nearly the same energy, can halve or double a heavy mass.", "The remaining notes are on the crystal's structure and ground state.", "The ground state's two gaps alone don't show whether spin–orbit coupling has inverted the bands.", "The magnetic orders were compared without spin–orbit coupling, which is strong on Ir, and can change which is lowest.", "r²SCAN can choose the wrong magnetic order, or give one to a crystal that really has none."], "caution": "Some of these results are doubtful; see the notes after them.", "values": {"electron_mass_mₑ": 2.1, "electron_masses_by_direction_mₑ": {"at 8° from c": 1.4, "along b": 2.0, "at 8° from the normal to the bc plane": 5.6}, "electron_density_of_states_mass_mₑ": 2.0, "effective_density_of_conduction_states_at_300_K_per_cm3": 6.9e+19, "distance_to_the_next_conduction_band_of_its_spin_eV": 0.39, "hole_mass_mₑ": 6.3, "hole_masses_by_direction_mₑ": {"along c": 3.5, "normal to the bc plane": 8.2, "along b": 15}, "hole_density_of_states_mass_mₑ": 7.3, "effective_density_of_valence_states_at_300_K_per_cm3": 5e+20, "distance_to_the_next_valence_band_of_its_spin_eV": 0.09}, "structure": {"cell": {"a": 5.674, "b": 4.935, "c": 5.381, "beta": 102.94}, "sites": [["Ca", "2a", 0, 0.2153, 0], ["Ir", "2a", 0.4488, 0.2547, 0.5345], ["O", "2a", 0.1316, 0.3779, 0.4181], ["O", "2a", 0.3178, 0.0447, 0.7873], ["O", "2a", 0.5641, 0.4627, 0.2792], ["O", "2a", 0.745, 0.0834, 0.6249]], "relaxed_in": "r²SCAN", "starting_structure": "a calculated one from the Alexandria database"}, "ground_state": {"method": "r²SCAN", "program": "dft", "energy_above_hull_meV_per_atom": 57, "magnetic_order": "antiferromagnetic"}, "notes_on_the_results": {"notes": ["Spin–orbit coupling, which is left out, takes much of r²SCAN's gap, so the real masses may be far from these, and even several times lighter.", "The gap of these bands, 0.13 eV, is well under HSE06's, 1.02, but HSE06 can overstate the gaps of such compounds, so either may be the nearer.", "The real crystal may be a metal, without these band edges.", "The magnetic cell is twice as large as the crystal's primitive cell. That folds the bands, so the next band can be the same one, brought from another wavevector.", "The remaining notes are on the crystal's structure and ground state.", "The crystal's relaxation began in space group P2_1/c with 12 atoms in the primitive cell, and didn't keep that symmetry.", "Without a U, the gap in r²SCAN of a compound with moments on an open d shell can be several times too narrow."], "on_the_method": {"known_error": "We have no test on magnets or on bands as narrow as its holes', whose masses depend strongly on the functional, and whose real carriers often hop as small polarons."}}, "run_times": {"this_property": ["r²SCAN single point with band energies, 5 runs (24 atoms, 360 k-points, spin-polarised): from 80 s (bands at 81 k-points) to 5.2 min (bands at 320 k-points) on 16 vCPUs, summing to 15 min.", "BoltzTraP2, band interpolation and Boltzmann transport (24 atoms, 12 bands, 392 irreducible k-points): 8 s on 4 vCPUs (AMD EPYC).", "Together these used 4.1 vCPU-hours."]}}